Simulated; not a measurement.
{"formula": "Li2B10H10", "space_group": "P6_422", "property": "Seebeck coefficient against doping and temperature", "of": {"carriers": "holes"}, "method": {"name": "Boltzmann equation at a constant relaxation time, on r²SCAN's bands with spin–orbit coupling", "program": "The DFT code and BoltzTraP2 26.3.1", "known_error": "In our only tests with gaps over 1 eV in r²SCAN, on three oxides and TiCoSb, whose gaps reach 2.2 eV, it fell short of all 14 measured coefficients, typically by a third. Our checks add no k-points between the lines that a note describes, so a value can occasionally be off by several times what they show, above all where many bands cross near an edge, as in a supercell."}, "notes": ["Each mass is that of one parabolic band with as many holes and the same conductivity or Seebeck coefficient.", "The values without an axis are for grains of all orientations side by side.", "While one sign of carrier conducts, the coefficient depends on how the relaxation time changes with energy, and not on its length. The second set of values has scattering in proportion to the density of states, which in doped crystals missed measurements by more, nearly always falling short, and sometimes had the wrong sign.", "Doping only moves the Fermi level in the static crystal's bands, which is crude at 10²¹ per cm³. Phonon drag and polarons are left out, and whether the crystal can be so doped or so heated isn't calculated.", "The remaining notes are on the crystal's structure and ground state.", "The gap in r²SCAN is typically 20 to 30% too narrow, by our tests."], "caution": "Some of these results are doubtful; see the notes after them.", "structure": {"cell": {"a": 7.033, "c": 14.694}, "sites": [["Li", "6f", 0.5, 0, 0.2446], ["B", "6i", 0.3486, 0.6972, 0], ["B", "12k", 0.1215, 0.4902, 0.2517], ["B", "12k", 0.1245, 0.3925, 0.3668], ["H", "6i", 0.2504, 0.5008, 0], ["H", "12k", 0.0886, 0.2711, 0.6033], ["H", "12k", 0.1931, 0.4626, 0.1823]], "relaxed_in": "r²SCAN", "starting_structure": "a measured one, of the deuterated compound, from the Crystallography Open Database"}, "values": {"net_doping_per_cm3": [1e+18, 1e+19, 1e+20, 1e+21], "seebeck_coefficient_microvolt_per_K": {"300 K": [804, 606, 408, 215], "600 K": [889, 691, 493, 296], "900 K": [903, 704, 506, 306]}, "seebeck_coefficient_with_scattering_by_density_of_states_microvolt_per_K": {"300 K": [857, 659, 462, 280], "600 K": [936, 737, 539, 339], "900 K": [922, 724, 525, 322]}, "seebeck_coefficient_by_axis_microvolt_per_K": {"a": {"300 K": [866, 667, 470, 283], "600 K": [943, 745, 546, 347], "900 K": [931, 732, 533, 331]}, "c": {"300 K": [null, null, null, null], "600 K": [null, null, null, null], "900 K": [null, null, null, null]}}, "conductivity_over_relaxation_time_1e18_per_ohm_m_s": {"300 K": [null, null, null, null], "600 K": [0.00054, 0.0054, 0.054, 0.54], "900 K": [0.00056, 0.0056, 0.056, 0.57]}, "conductivity_over_relaxation_time_by_axis_1e18_per_ohm_m_s": {"a": {"300 K": [0.00034, 0.0034, 0.034, 0.33], "600 K": [0.00052, 0.0052, 0.052, 0.55], "900 K": [0.00066, 0.0066, 0.066, 0.68]}, "c": {"300 K": [null, null, null, null], "600 K": [null, null, null, null], "900 K": [null, null, null, null]}}, "fermi_level_below_the_valence_band_top_eV": {"300 K": [-0.2, -0.14, -0.08, -0.02], "600 K": [-0.43, -0.31, -0.19, -0.07], "900 K": [-0.67, -0.5, -0.32, -0.13]}, "conductivity_mass_in_electron_masses": {"300 K": [null, null, null, null], "600 K": [52, 52, 52, 53], "900 K": [50, 50, 50, 50]}, "seebeck_mass_in_electron_masses": {"300 K": [11, 11, 11, 11], "600 K": [11, 11, 11, 11], "900 K": [7.9, 7.9, 7.9, 7.7]}, "highest_power_factor_over_relaxation_time_1e10_W_per_m_K2_s": {"300 K": null, "600 K": 4.7, "900 K": 5.3}, "doping_at_that_power_factor_per_cm3": {"300 K": null, "600 K": 1e+21, "900 K": 1e+21}, "seebeck_coefficient_at_that_power_factor_microvolt_per_K": {"300 K": null, "600 K": 296, "900 K": 306}, "gap_of_these_bands_eV": 5.32}, "ground_state": {"method": "r²SCAN", "program": "dft", "energy_above_hull_meV_per_atom": 63, "magnetic_order": "none"}, "notes_on_the_results": {"notes": ["The holes are so heavy that they may hop rather than move in bands, which the calculation assumes.", "The bands have a gap of 5.32 eV, against a gap of 5.32 eV without spin–orbit coupling.", "The sums count the calculated bands' states within 1.2 eV of the band edges, with BoltzTraP2's limit on the Fermi function's argument (fd._FD_XMAX) set to 60. For the second set, our script finds the mean squared velocity at each energy in bins of 0.005 meV, on up to eight randomly shifted k-meshes.", "BoltzTraP2 interpolated the bands from 56 k-points that symmetry leaves distinct, and misses further points near the edges by about 1 meV. The crystal's lattice planes lie up to 14.7 Å apart, so each k-point near a band edge was put on a line of 12 across the zone, at right angles to those planes. As a check, the sums were repeated with lines of half as many, and with a Fourier series that is smoother from one line to the next, each time with other random shifts. That changes the given tables of Seebeck coefficients and conductivities by 5% or less, with a coefficient's size taken as at least 86 μV/K and at most 500. Any that it changes by over 5%, or doesn't give, is null, as is an axis's coefficient wherever its conductivity is. So is any mass or power factor that rests on one, or itself changes by over 10%, or whose best doping isn't settled.", "The highest power factor is sought among the dopings of 10¹⁷ to 10²¹ per cm³ that give the coefficient the carriers' own sign, and leave the Fermi level within 0.5 eV of the gap. At 600 and 900 K it is still rising at one of those limits."]}, "run_times": {"this_property": ["r²SCAN+SOC single point with band energies, 2 runs (66 atoms, 32 k-points): 46 s (bands at 41 k-points) and 48 s (bands at 12 k-points) on 16 vCPUs.", "r²SCAN+SOC single point with band energies (66 atoms, 32 k-points, bands at 45 k-points): 4.8 min on 16 vCPUs (Intel Xeon).", "BoltzTraP2, band interpolation and Boltzmann transport, 3 runs (66 atoms, 23 bands): from 19 s (56 irreducible k-points) to 23 s (32 irreducible k-points) on 4 vCPUs (AMD EPYC), summing to 64 s.", "Together these used 1.8 vCPU-hours."]}}